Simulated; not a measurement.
{"formula": "RhAu3Zn7", "space_group": "Cmcm", "property": "orbital make-up of the electronic states", "method": {"name": "r²SCAN, with Löwdin's projections of the states", "program": "our DFT code", "known_error": "In our tests on 61 crystals, our DFT code and VASP agreed within 0.05 eV on a centre and 1 point on a share nine times in ten, but another choice of orbitals often changes a share by 10 to 60% of itself, and typically moves a centre by 0.1 eV, or by 0.3 for an early metal's d and 0.7 for a metal's p."}, "notes": ["Our DFT code projects the states on free atoms' orbitals, made orthogonal by Löwdin's method, and our own script averages over energy, so counts and shares are approximate.", "A shell's centre is the mean energy of the middle 80% of its filled states, over all its element's atoms, and its marks are the means around their 10% and 90% points. Its count includes its share of the bonds, so a formally empty shell has one too.", "In our tests against measurement (in arXiv:1505.05245 and arXiv:2007.11150), r²SCAN put the d states of Zn and Cd 1.6 to 3.2 eV too high.", "Energies are from the Fermi level, and states are counted down to −12 eV, or −17 for Zn 3d. A shell may have gaps between its marks, so its centre is a mean and needn't be a level. Weight in a distant band can pull a mark far out, and the centre too.", "Densities of states are of both spins, and are converged to about 5%, except beside narrow peaks and in dips. Those at the Fermi level are averaged over about 0.1 eV, so beside a steep edge they take in its tail.", "These states are calculated without spin–orbit coupling, which would split Au 5d."], "caution": "Some of these results are doubtful; see the notes after them.", "values": {"filled_shells": {"Rh 4d": {"electrons_per_atom": 8.8, "centre_eV": -2.35, "lower_mark_eV": -5.0, "upper_mark_eV": -0.9}, "Au 5d": {"electrons_per_atom": 9.8, "centre_eV": -5.21, "lower_mark_eV": -7.2, "upper_mark_eV": -3.7}, "Zn 3d": {"electrons_per_atom": 10.0, "centre_eV": -7.65, "lower_mark_eV": -8.3, "upper_mark_eV": -6.8}}, "states_at_the_fermi_level_per_eV_per_atom": 0.28, "mean_states_per_eV_per_atom_in_ranges_from_the_fermi_level": {"−1.5 to 0 eV": 0.36, "−0.3 to 0 eV": 0.27, "0 to 0.3 eV": 0.28, "0 to 1.5 eV": 0.27}, "shares_at_the_fermi_level_percent": {"Rh 4d": 14, "Au 5d": 7, "Zn 3d": 2, "the rest": 78}, "states_at_the_fermi_level_per_eV_per_atom_of_its_element": {"Rh 4d": 0.42, "Au 5d": 0.067, "Zn 3d": 0.007}}, "structure": {"cell": {"a": 2.854, "b": 21.483, "c": 11.011}, "sites": [["Rh", "4c", 0, 0.091, 0.25], ["Au", "4c", 0, 0.2371, 0.25], ["Au", "8f", 0, 0.0843, 0.5614], ["Zn", "4c", 0, 0.3712, 0.25], ["Zn", "8f", 0, 0.2104, 0.5718], ["Zn", "8f", 0, 0.3448, 0.6037], ["Zn", "8f", 0, 0.4834, 0.6245]], "relaxed_in": "r²SCAN", "starting_structure": "a calculated one from the Alexandria database"}, "ground_state": {"method": "r²SCAN", "program": "our DFT code", "energy_above_hull_meV_per_atom": 65, "magnetic_order": "none"}, "notes_on_the_results": {"notes": ["Within 1.5 eV of the Fermi level the density of states, per eV and atom and averaged over about 0.1 eV, is highest (0.48) at −0.95 eV. Within 1.5 eV of the Fermi level it is lowest (0.24) at +1.35 eV.", "The rest of the states lies in shells that aren't named, such as most elements' outer s, or in no orbital, as between the atoms. At the Fermi level it is so large that the named shells are a poor description. Most metals' empty p shells aren't projected on, so their neighbours' counts and shares take in part of that weight."]}, "run_times": {"this_property": ["Our DFT code, r²SCAN single point with density of states (22 atoms, 676 k-points, 3,174-point k-mesh for the density of states): 9.0 min on 16 vCPUs (Intel Xeon)."]}}